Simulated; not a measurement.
{"formula": "CaPa2Se6", "space_group": "C2/m", "property": "effective masses", "method": {"name": "r²SCAN+rVV10 without spin–orbit coupling or phonons, as the bare bands' conductivity masses, averaged over each edge's carriers at 300 K", "program": "The DFT code and BoltzTraP2 26.3.1"}, "notes": ["A carrier's mass is the harmonic mean over directions.", "The distance to the next band is the least at one k-point, among the states within 0.1 eV of the edge.", "In reality an actinide's 5f bands are much changed by spin–orbit coupling and by correlation, which are left out, so the figures for any edge that is made of them are only a rough guide.", "Coordinates of k are in the reciprocal axes of the conventional cell.", "The remaining notes are on the crystal's structure and ground state.", "Few compounds of Pa have been made, so a missing competing phase is likelier than usual.", "The gap in r²SCAN+rVV10 is typically 20 to 30% too narrow, by our tests.", "With spin–orbit coupling a gap in r²SCAN+rVV10 is usually too narrow, so it needn't be nearer the real one than the gap without."], "caution": "Some of these results are doubtful; see the notes after them.", "values": {"electron_mass_mₑ": 13, "electron_masses_by_direction_mₑ": {"along b": 9.4, "at 11° from a": 12, "at 11° from the normal to the ab plane": 25}, "electron_density_of_states_mass_mₑ": 12, "effective_density_of_conduction_states_at_300_K_per_cm3": 1e+21, "conduction_bottom_at": "zone-boundary point k = (0, 0, 0.5)", "distance_to_the_next_conduction_band_eV": 0.0, "hole_mass_mₑ": 1.3, "hole_masses_by_direction_mₑ": {"at 11° from [101]": 0.87, "along b": 1.2, "at 10° from [10−1]": 4.0}, "hole_density_of_states_mass_mₑ": 2.4, "effective_density_of_valence_states_at_300_K_per_cm3": 9.3e+19, "valence_top_at": "near k = (0.01, 0.23, 0)", "distance_to_the_next_valence_band_eV": 0.0}, "structure": {"cell": {"a": 7.251, "b": 12.308, "c": 7.287, "beta": 114.87}, "sites": [["Ca", "2a", 0, 0, 0], ["Pa", "4h", 0, 0.1684, 0.5], ["Se", "4i", 0.2254, 0, 0.7467], ["Se", "8j", 0.2224, 0.1782, 0.2711]], "relaxed_in": "r²SCAN+rVV10", "starting_structure": "a calculated one from the Alexandria database"}, "ground_state": {"method": "r²SCAN+rVV10", "program": "dft", "energy_above_hull_meV_per_atom": 61, "magnetic_order": "none"}, "notes_on_the_results": {"notes": ["HSE06 puts the conduction bottom at Γ, so the electrons' masses may differ from these.", "The remaining notes are on the crystal's structure and ground state.", "Another structure of this formula, one built by analogy with a form of InPa₂Se₆, in space group C2/m too but with its atoms arranged differently, lies 51 meV per atom below the crystal."], "on_the_method": {"known_error": "We have no test on bands as narrow as its electrons', whose masses depend strongly on the functional, and whose real carriers often hop as small polarons."}}, "run_times": {"this_property": ["r²SCAN+rVV10 single point with band energies, 6 runs (9 atoms, 32 k-points): from 5 s (bands at 63 k-points) to 18 s (bands at 320 k-points) on 16 vCPUs (AMD EPYC), summing to 69 s.", "r²SCAN+rVV10 single point with band energies (9 atoms, 32 k-points, bands at 1 k-point): 17 s on 4 vCPUs (Intel Xeon).", "BoltzTraP2, band interpolation and Boltzmann transport (9 atoms, 13 bands, 677 irreducible k-points): 31 s on 4 vCPUs (Intel Xeon).", "Together these used 22 vCPU-minutes."]}}